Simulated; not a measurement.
{"formula": "C13H7Cl3O2", "space_group": "P-1", "property": "band gap under pressure", "method": {"name": "r²SCAN+rVV10, from cells of slightly less and more volume with the shape and atoms relaxed, at 0 K", "program": "dft", "known_error": "In our tests of r²SCAN on nine mostly stiff crystals without moments, the gap's dE/d ln V was on average 1.0 eV from the measured one and its dE/dP 7 meV per GPa, though a soft crystal's error per GPa can be many times that."}, "notes": ["Its molecules, chains or layers are only weakly bound to one another, so the modulus, and any slope per GPa, is rough.", "The remaining notes are on the crystal's structure and ground state.", "In a crystal of molecules, the gap in r²SCAN+rVV10 was typically 35 to 45% narrower than by G₀W₀ in our tests."], "values": {"gap_slope_with_pressure_meV_per_GPa": -166, "gap_slope_with_log_volume_eV": 1.52, "least_direct_gap_slope_with_log_volume_eV": 1.49, "hydrostatic_bulk_modulus_GPa": 9.2}, "structure": {"cell": {"a": 7.074, "b": 7.857, "c": 11.583, "alpha": 95, "beta": 100.4, "gamma": 106.04}, "sites": [["C", "2i", 0.0211, 0.3648, 0.1085], ["C", "2i", 0.0776, 0.2555, 0.0297], ["C", "2i", 0.1032, 0.6171, 0.2705], ["C", "2i", 0.1672, 0.4965, 0.1922], ["C", "2i", 0.2264, 0.0411, 0.5969], ["C", "2i", 0.2244, 0.8782, 0.5385], ["C", "2i", 0.2542, 0.1897, 0.5381], ["C", "2i", 0.2495, 0.8631, 0.422], ["C", "2i", 0.2841, 0.1789, 0.4228], ["C", "2i", 0.2825, 0.0156, 0.3661], ["C", "2i", 0.2815, 0.2799, 0.0351], ["C", "2i", 0.3712, 0.5187, 0.1957], ["C", "2i", 0.4295, 0.4107, 0.117], ["H", "2i", 0.0336, 0.8474, 0.0353], ["H", "2i", 0.1369, 0.6519, 0.8944], ["H", "2i", 0.2022, 0.05, 0.6866], ["H", "2i", 0.2493, 0.3152, 0.5824], ["H", "2i", 0.3084, 0.2947, 0.3769], ["H", "2i", 0.4124, 0.5711, 0.8802], ["H", "2i", 0.4846, 0.6227, 0.2589], ["O", "2i", 0.0609, 0.3602, 0.7436], ["O", "2i", 0.2577, 0.7053, 0.3652], ["Cl", "2i", 0.1883, 0.6912, 0.6095], ["Cl", "2i", 0.327, 0.9979, 0.2244], ["Cl", "2i", 0.3527, 0.1393, 0.9395]], "relaxed_in": "r²SCAN+rVV10", "starting_structure": "a measured one from the Crystallography Open Database"}, "ground_state": {"method": "r²SCAN+rVV10", "program": "dft", "energy_above_hull_meV_per_atom": 270, "band_gap_eV": 3.43, "magnetic_order": "none"}, "notes_on_the_results": {"notes": ["With 2% less and more volume (steps of 0.02 in ln V), and the shape and atoms relaxed, the pressure changes by +0.20 and −0.17 GPa, which is a bulk modulus of 9.2 GPa. Each 1% of volume changes a by 0.38%, b by 0.69% and c by −0.06%, and the angles too.", "The r²SCAN+rVV10 gap changes by −30 meV when squeezed and by +31 meV when stretched, so dE/d ln V is 1.52 eV and dE/dP is −166.4 meV per GPa.", "The least direct gap changes by −30 meV when squeezed and by +30 meV when stretched, so its dE/d ln V is 1.49 eV and its dE/dP is −162.4 meV per GPa."]}, "run_times": {"this_property": ["r²SCAN+rVV10 relaxation in a fixed cell, 11 runs (50 atoms, 72 k-points): from 30 s (1 step) to 2.4 min (10 steps) on 16 vCPUs (Intel Xeon), summing to 18 min.", "r²SCAN+rVV10 single point with band energies, 3 runs (50 atoms, 18 k-points): from 31 s (bands at 61 k-points) to 48 s (bands at 67 k-points) on 16 vCPUs (Intel Xeon), summing to 2.0 min.", "Together these used 5.2 vCPU-hours."]}}